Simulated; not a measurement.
{"formula": "Hf2TaPt9", "space_group": "P4/mmm", "property": "electric field gradients and quadrupole couplings", "method": {"name": "r²SCAN", "program": "our DFT code", "known_error": "In our tests on 74 crystals, 83 quadrupole couplings of various elements lay typically 10% from the measured ones, and within 25% four times in five, though small ones can be far off."}, "notes": ["The gradients are for atoms at rest. Vzz is the tensor's principal value of largest size. A coupling is the size of eQVzz/h, for the isotope's tabulated quadrupole moment Q (Stone, IAEA, INDC(NDS)-0833, 2021). A site's number counts its element's sites in the structure's order. The gradients are calculated with harder PAW data than usual, which can change the gradients at elements other than Pt by about a tenth.", "Spin–orbit coupling is left out, which can move the gradients at and beside Hf, Ta and Pt. In our tests it moved some heavy elements' by next to nothing, and Bi's in Bi₂Se₃ by over half."], "caution": "Some of these results are doubtful; see the notes after them.", "structure": {"cell": {"a": 3.99, "c": 12.018}, "sites": [["Hf", "2g", 0, 0, 0.3336], ["Ta", "1a", 0, 0, 0], ["Pt", "1c", 0.5, 0.5, 0], ["Pt", "2e", 0, 0.5, 0.5], ["Pt", "2h", 0.5, 0.5, 0.3315], ["Pt", "4i", 0, 0.5, 0.1632]], "relaxed_in": "r²SCAN", "starting_structure": "a calculated one from the Alexandria database"}, "values": {"sites": {"Hf": {"Vzz_1e21_V_per_m2": -0.17, "asymmetry": 0.0, "isotope": "177Hf", "quadrupole_coupling_size_MHz": 13.9, "highest_NQR_line_MHz": 2.98}, "Ta": {"Vzz_1e21_V_per_m2": 6.59, "asymmetry": 0.0, "isotope": "181Ta", "quadrupole_coupling_size_MHz": 505, "highest_NQR_line_MHz": 108}}}, "ground_state": {"method": "r²SCAN", "program": "our DFT code", "energy_above_hull_meV_per_atom": 76, "magnetic_order": "none"}, "notes_on_the_results": {"notes": ["At Pt1, a coarser mesh of k-points changes the gradient by 14%.", "By Löwdin's projections, Pt2's d orbitals hold 8.97 electrons, and dxy + dx²−y² − (dxz + dyz)/2 − dz² is −0.03, with z along the axis of Vzz; Pt3's d orbitals hold 8.97 electrons, and dxy + dx²−y² − (dxz + dyz)/2 − dz² is −0.02, with z along the axis of Vzz; Pt4's d orbitals hold 8.95 electrons, and dxy + dx²−y² − (dxz + dyz)/2 − dz² is −0.04, with z along the axis of Vzz. These counts move charge from anions to cations, so they compare only between sites with like neighbours, and to about 0.03 electron. A positive imbalance makes Vzz more positive, but uneven p orbitals, which aren't counted, often outweigh it.", "The gradient at Pt1, Pt2, Pt3 and Pt4 is what is left of large parts that cancel. In our repeats of gradients over 0.3 × 10²¹ V/m² that passed our other checks, our DFT code's and VASP's sizes differed by over a quarter at 3 of 36 sites of Pd and 12 of 55 of Pt.", "At Hf and Ta, a coarser mesh of k-points may change the gradient by up to a quarter, or by 0.04 × 10²¹ V/m² where it is small."]}, "run_times": {"this_property": ["Our DFT code, r²SCAN single point with electric field gradients (12 atoms, 968 k-points, 800 eV cutoff): 52 s on 16 vCPUs (Intel Xeon).", "Our DFT code, r²SCAN single point with electric field gradients (12 atoms, 486 k-points, 800 eV cutoff): 2.8 min on 4 vCPUs (Intel Xeon).", "Our DFT code, r²SCAN single point (12 atoms, 486 k-points): 73 s on 4 vCPUs (Intel Xeon).", "Together these used 30 vCPU-minutes."]}}